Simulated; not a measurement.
{"formula": "Cr", "space_group": "Im-3m", "property": "dilute substitutional solute", "of": {"solute": "Ru"}, "method": {"name": "r²SCAN supercell, relaxed in a fixed cell and corrected for its strain", "program": "dft", "known_error": "In pure non-magnetic metals, plain r²SCAN missed 22 measured heats of solution by 0.13 eV on average and up to 0.5, 32 changes of volume by 0.6 Å³ and up to 3.8, with transition metals' the worst, and 18 bindings with a vacancy by 0.07 eV and up to 0.2, and all three heats at saturation were 0.3 to 0.7 eV too high; no magnet was checked in this functional."}, "notes": ["One atom of Ru took the place of one of Cr in an antiferromagnetic supercell of 64 atoms that repeats every 10.3 Å, and the atoms were relaxed in the fixed cell.", "No site between the atoms was calculated. Each relaxation kept its starting symmetry, so a lower form with less would have been missed. Zero-point motion and the entropy of vibrations are left out.", "The remaining notes are on the crystal's structure and ground state.", "r²SCAN can give a metal moments that are too large, or that the real one lacks, and can choose the wrong order.", "r²SCAN's large moments on Cr made several metals' volumes over 5% too large in our tests."], "caution": "The crystal's structure or ground state is in some doubt; see the notes after the results.", "values": {"replaces": "Cr", "heat_of_solution_from_its_element_eV": 0.32, "heat_of_solution_at_saturation_eV": 0.32, "change_of_volume_Å3_per_solute_atom": -0.7, "solute_moment_μB": 0.2}, "structure": {"cell": {"a": 2.961}, "sites": [["Cr", "2a", 0, 0, 0]], "relaxed_in": "r²SCAN", "starting_structure": "a measured one from the Crystallography Open Database"}, "ground_state": {"method": "r²SCAN", "program": "dft", "energy_above_hull_meV_per_atom": 0, "magnetic_order": "antiferromagnetic"}, "notes_on_the_results": {"notes": ["Its heat of solution is 0.32 eV, counted from hcp Ru (space group P6_3/mmc). None of the compounds of Ru that were calculated would form first, so the heat at saturation is the same. The higher that is, the less dissolves.", "Relaxing moves the nearest atoms: 14 Cr by under 0.01 Å on average. By the cell's stress and the host's bulk modulus, each atom of Ru would shrink the crystal by 0.7 Å³, or 5% of a mean atom's volume. The Ru has a moment of 0.22 μB. A real solute's may fluctuate or be screened, which this calculation can't show, and its size and heat depend on it.", "The remaining notes are on the crystal's structure and ground state.", "Its volume ends 8% larger than in the measured structure from which it began, which is beyond the usual error.", "Learned potentials relaxed some other structures of this formula and put them higher, and DFT didn't calculate them, so one may still be lower."]}, "run_times": {"this_property": ["Choice of a supercell: 4 s on 16 vCPUs (AMD EPYC).", "r²SCAN single point, 3 runs (2 atoms, 6,912 k-points, spin-polarised): 6 to 7 s each on 4 vCPUs (AMD EPYC), summing to 19 s.", "r²SCAN single point, 3 runs (64 atoms, spin-polarised): from 23 s (3×3×3 k-mesh) to 1.7 min (6×6×6 k-mesh) on 16 vCPUs (AMD EPYC), summing to 2.5 min.", "r²SCAN relaxation in a fixed cell, 2 runs (64 atoms, 3×3×3 k-mesh, spin-polarised): 24 s (2 steps) and 36 s (4 steps) on 16 vCPUs (AMD EPYC).", "Together these used 59 vCPU-minutes.", "Its runs, timed or not, include those on the perfect crystal, but not any shared ones behind its elements' energies and its competing phases."]}}